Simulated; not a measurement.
{"formula": "Ti2Co3Si", "space_group": "P6_3/mmc", "property": "optical response and colour of a metal", "method": {"name": "r²SCAN", "program": "dft", "known_error": "In our tests on 21 metals, its reflectance near 633 nm missed the measured one by 4 percentage points in the median, but by 19 to 28 in copper, TiN and AuAl₂, and in an earlier test by 38 in VN."}, "notes": ["The spectrum is that of independent particles, without local fields or spin–orbit coupling. The free electrons' damping isn't calculated, but taken as 0.1 eV. The transitions between bands are smeared by 0.1 eV, and their lifetimes, which would smooth peaks and dips, are left out.", "A reflectance is a flat surface's at normal incidence, and the colour is that of its mirror reflection in daylight. They and ε are means over polarisations. The film is free-standing and has that mean ε, and the sunlight is AM1.5G. The sphere is far smaller than the wavelength, and a value for a range is a mean over photon energy. The dip is the lowest clear local minimum from 390 to 750 nm, and its place is only rough.", "These are the figures of the magnetic order that is given, and can change much with that order. The plasma energy and colour can be far off if the moments are false.", "The lowest plasmon is taken as the first energy at which ε₁ rises through zero with an ε₂ under 2, or under 5 if that zero is sharp. The strongest peak of energy loss can lie far higher. Over 8 eV ε₁ often grazes zero, so the plasmon can be many eV wide, and another zero could have counted. Its energy hasn't been tested against measurement.", "The remaining notes are on the crystal's structure and ground state.", "r²SCAN puts the magnetic metals Cr, Fe and Co too low in energy beside many of their compounds, so one that has been made can seem unstable, most of all where that element is among its competing phases."], "caution": "The crystal's structure or ground state is in some doubt; see the notes after the results.", "structure": {"cell": {"a": 4.785, "c": 7.295}, "sites": [["Ti", "4f", "1/3", "2/3", 0.061], ["Co", "6h", 0.8291, 0.6582, 0.25], ["Si", "2a", 0, 0, 0]], "relaxed_in": "r²SCAN", "starting_structure": "a calculated one from the Open Quantum Materials Database"}, "values": {"unscreened_plasma_energy_of_free_electrons_eV": 3.18, "least_unscreened_plasma_energy_over_polarisations_eV": 2.77, "polarisation_of_plasmon_and_onset": "along c", "lowest_plasmon_eV": 20.98, "interband_onset_eV": null, "reflectance_percent": {"450 nm": 60, "550 nm": 57, "633 nm": 55, "650 nm": 55}, "permittivity_at_633_nm": {"ε1": 3.4, "ε2": 24}, "dip_in_reflectance": {"wavelength_nm": 630, "reflectance_percent": 55}, "interband_ε2": {"0.5 eV": 75, "0.75 eV": 59, "1 eV": 58, "1.25 eV": 44, "1.5 eV": 33, "2 eV": 25, "3 eV": 19, "5 eV": 8.9}, "colour_CIELAB": {"L*": 80, "a*": 0, "b*": -3, "C*": 3}, "sunlight_absorbed_by_an_opaque_piece_percent": 38, "daylight_through_a_10_nm_film_percent": 16, "width_of_hyperbolic_range_eV": 0.0, "absorption_of_a_small_sphere_in_water_um2_per_um3": {"400 to 700 nm": 11, "700 to 1350 nm": 3.9}, "mean_interband_ε2_from_800_to_2500_nm": 51}, "ground_state": {"method": "r²SCAN", "program": "dft", "energy_above_hull_meV_per_atom": 94, "magnetic_order": "ferromagnetic", "kind_of_order_is_decided_in_this_method": false}, "notes_on_the_results": {"notes": ["The free electrons' plasma energy is 3.18 eV (2.8 across c and 3.9 along c). The plasmon is given for light polarised along c, where the crystal conducts best. That polarisation's ε₁ first rises through zero at 1.58 eV, but with an ε₂ of 27 that is too damped to count as a plasmon. The lowest zero that is sharp, or has little loss, is the plasmon at 20.98 eV.", "For light polarised along c, the ε₂ of the transitions between bands is already over 1 at 0.3 eV, the lowest energy that is looked at, so no onset is given. A clear window, in which it stays under 1 just above the plasmon, is looked for only where the plasmon lies under 5 eV.", "At 633 nm, depending on the polarisation, it reflects 53% across c and 58% along c, a contrast of 6 points by the unrounded values.", "The absorption of a small sphere of it in water has no strong, clear peak between 0.5 and 5 eV, but rises to 58 μm² per μm³ by 5 eV. The sphere's plasmon needs ε₁ near −3.5 and a small ε₂.", "From 0.51 eV to 1.13 eV, ε₁ is negative for one polarisation and positive for another, and that is the widest of several such stretches. But to count as hyperbolic it has to be larger in size than ε₂ in both, and no such range is 0.05 eV wide. Within that stretch it comes nearest at 0.80 eV, where ε is 26 + 56i across c and −31 + 67i along c.", "The remaining notes are on the crystal's structure and ground state.", "The magnetic order is undecided, since the lowest states are too close to rank with confidence. DFT often gives a metal weak moments that the real one lacks, so this one's may not be real."]}, "run_times": {"this_property": ["r²SCAN single point with independent-particle optics (12 atoms, 847 k-points, 97 empty bands, spin-polarised): 24 min on 16 vCPUs (AMD EPYC)."]}}